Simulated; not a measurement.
{"formula": "As2Te3", "space_group": "C2/m", "property": "a dopant's or impurity's charge states, levels and formation energy", "of": {"defect": "Sn on As's site", "site": ["As", "4i", 0.2951, 0, 0.8586]}, "series": ["Guests on As's site in As2Te3 (C2/m)", "Sn on As's site in different crystals"], "results": {"r²SCAN+rVV10": {"method": {"name": "r²SCAN+rVV10 supercell at one k-point, searched from several starting structures in PBEsol, corrected for its size, and set against HSE06's band edges, with the energies of the states that are stable or nearly so from a larger supercell of 100 atoms at four k-points", "program": "VASP 6.6.1 for the supercells and the alignment of the band edges, and our DFT code for the host's permittivities, gap in HSE06 and competing phases, with our own scripts for the search, the relaxations and the size correction", "known_error": "As it's run here, 23 levels of single acceptors were 0.20 eV from measured ones on average, or 48% of their mean depth, and mostly too deep. It gave no value for 1 more, which may be the harder ones. For impurities of all sorts it missed our pass mark in Ge, since it lacked over a fifth of the levels and it often mistook the change from one guest to another: 29 levels were 24% of the gap off on average, and mostly too high. The tests of the method as it's run here weren't blind: the calculation, and our rules for which values count, were refined after results on those cases had been seen, though nothing was fitted to them. With earlier builds and no larger supercell, a blind test missed our pass mark on 15 acceptors, whose depths were 0.20 eV from measured ones on average (75% of the mean depth), and mostly too large. Formation energies were checked only for 8 interstitial 3d metals in Si, and were 0.43 eV (16%) from measured ones on average, and mostly too low.", "formation_energies": "They are VASP's, all lowered by 0.02 eV, which is our DFT code's difference from it on single points at a charge of +1, each with its own elements. That is because VASP's PAW files here are lighter."}, "values": {"host_band_gap_in_HSE06_eV": 0.76, "stable_charges": [1, 0, -1], "transition_levels": [{"charges": "+1/0", "above_valence_band_eV": 0.43, "below_conduction_band_eV": 0.34}, {"charges": "0/-1", "above_valence_band_eV": 0.49, "below_conduction_band_eV": 0.27}], "formation_energy_with_fermi_level_at_valence_band_top_eV": {"+1": -0.11, "0": 0.31, "-1": 0.81}, "formation_energy_with_fermi_level_in_mid_gap_eV": 0.27, "growth_for_these_energies": {"favours_the_defect": "most", "chemical_potentials_from_elements_at_0_K_eV": {"Sn": -0.58, "As": -0.02}, "in_equilibrium_with": ["elemental Te", "solid Sn₃Te₄ from Alexandria"]}, "unpaired_electrons": {"+1": 0, "0": 1, "-1": 0}, "capture_of_a_carrier": {"check_of_the_relaxation_energy": {"method": "r²SCAN+rVV10 in VASP, on its own structures, corrected for each cell's size", "in_the_first_supercell_at_one_k_point_eV": 0.09, "in_100_atoms_with_four_k_points_eV": 0.09}, "charge_before": -1, "captures": "hole", "zero_phonon_line_eV": 0.49, "relaxation_energy_eV": 0.09, "mean_phonon_energy_meV": null, "huang_rhys_factor": null, "classical_barrier_to_nonradiative_capture_eV": null, "emission_peak_if_radiative_eV": 0.4, "emission_width_at_300_K_eV": 0.16}}, "bader_charges": {"method": "Bader's partition of r²SCAN+rVV10's density in our DFT code, on VASP's structures and spins, in units of e. They are usually much smaller than formal charges.", "by_the_cell's_charge": {"+1": {"guest": 0.86, "atom_that_it_replaces": 0.23, "nearest_neighbours": [{"element": "Te", "count": 6, "mean_charge": -0.21, "in_the_perfect_crystal": -0.12}]}, "0": {"guest": 0.8, "atom_that_it_replaces": 0.23, "nearest_neighbours": [{"element": "Te", "count": 6, "mean_charge": -0.23, "in_the_perfect_crystal": -0.12}]}, "−1": {"guest": 0.74, "atom_that_it_replaces": 0.23, "nearest_neighbours": [{"element": "Te", "count": 6, "mean_charge": -0.25, "in_the_perfect_crystal": -0.12}]}}}, "second_code": {"method": "Our DFT code repeated the stable states in r²SCAN+rVV10 as single points on VASP's structures and spins, with its own PAW files and its own energies of the elements. It then searched each for a lower electronic state, with the spin free and the atoms held. The structures, the band edges, any change in a larger supercell and any hydrogen-like estimate are taken from the first calculation, so those aren't checked.", "levels_above_valence_band": {"(+1/0)": {"VASP_eV": 0.43, "dft_eV": 0.43, "difference_as_percent_of_the_gap": 0.5}, "(0/−1)": {"VASP_eV": 0.49, "dft_eV": 0.5, "difference_as_percent_of_the_gap": 0.7}}, "formation_energy_from_the_elements_in_mid_gap": {"VASP_eV": -0.27, "dft_eV": -0.3, "difference_as_percent": -8.4}, "search_by_charge": {"+1": "It found no state more than 0.05 eV lower.", "0": "It found no state more than 0.05 eV lower.", "−1": "It found no state more than 0.05 eV lower."}}, "g0w0": {"method": "Our DFT code ran G₀W₀ from r²SCAN, without spin–orbit coupling, on the host's own cell, with a k-mesh of 4×4×2, and on the defect's closed shells, with the supercell's 50 sites and one k-point. A closed shell's quasiparticle gives the level with the atoms held, and our own code corrects that for the cell's size, taking its charge as a point. VASP's energy of the relaxation that follows is added where an electron leaves, and subtracted where one arrives. A level that takes several electrons at once is the mean of its steps. These levels weren't converged in the cell's size or checked against measurements, and a d or f level can depend strongly on the functional from which G₀W₀ starts.", "host's_gap_eV": 0.74, "levels": {"(+1/0)": {"r²SCAN+rVV10's_level_as_percent_of_HSE06's_gap": 56, "G₀W₀'s_level_above_its_valence_band_eV": 0.4, "as_percent_of_its_gap": 55, "steps": [{"from_charge": 1, "to_charge": 0, "G₀W₀'s_level_with_the_atoms_held_eV": 0.5, "r²SCAN+rVV10's_relaxation_energy_eV": 0.08, "change_in_a_larger_supercell_eV": -0.01}]}, "(0/−1)": {"r²SCAN+rVV10's_level_as_percent_of_HSE06's_gap": 65, "G₀W₀'s_level_above_its_valence_band_eV": 0.42, "as_percent_of_its_gap": 57, "steps": [{"from_charge": -1, "to_charge": 0, "G₀W₀'s_level_with_the_atoms_held_eV": 0.31, "r²SCAN+rVV10's_relaxation_energy_eV": 0.09, "change_in_a_larger_supercell_eV": 0.03}]}}}}, "HSE06": {"method": {"name": "HSE06 supercell at one k-point, with the atoms relaxed from where r²SCAN+rVV10 left them after a search in PBEsol, and corrected for its size, with r²SCAN+rVV10's changes of energy in a larger supercell of 100 atoms at four k-points", "program": "Our DFT code, after the semilocal runs in VASP 6.6.1, with our own scripts for the search, the relaxations and the size correction", "known_error": "As it's run here, 22 levels of single acceptors were 0.12 eV from measured ones on average, or 29% of their mean depth. It gave no value for 2 more, which may be the harder ones. For impurities of all sorts it missed our pass mark in Ge, since it lacked over a fifth of the levels and it often mistook the change from one guest to another: 30 levels were 24% of the gap off on average, and mostly too high. The tests of the method as it's run here weren't blind: the calculation, and our rules for which values count, were refined after results on those cases had been seen, though nothing was fitted to them."}, "values": {"host_band_gap_eV": 0.73, "stable_charges": [1, 0, -1], "transition_levels": [{"charges": "+1/0", "above_valence_band_eV": 0.43, "below_conduction_band_eV": 0.3}, {"charges": "0/-1", "above_valence_band_eV": 0.47, "below_conduction_band_eV": 0.26}], "capture_of_a_carrier": {"check_of_the_relaxation_energy": {"method": "r²SCAN+rVV10 in VASP, on its own structures, corrected for each cell's size", "in_the_first_supercell_at_one_k_point_eV": 0.09, "in_100_atoms_with_four_k_points_eV": 0.09}, "charge_before": -1, "captures": "hole", "zero_phonon_line_eV": 0.47, "relaxation_energy_eV": 0.11, "mean_phonon_energy_meV": null, "huang_rhys_factor": null, "classical_barrier_to_nonradiative_capture_eV": null, "emission_peak_if_radiative_eV": 0.36, "emission_width_at_300_K_eV": 0.18}}}, "DD-RSH-CAM": {"method": {"name": "DD-RSH-CAM supercell at one k-point, with the atoms relaxed from where r²SCAN+rVV10 left them after a search in PBEsol, and corrected for its size, with r²SCAN+rVV10's changes of energy in a larger supercell of 100 atoms at four k-points", "program": "Our DFT code, after the semilocal runs in VASP 6.6.1, with our own scripts for the search, the relaxations and the size correction", "known_error": "As it's run here, 20 levels of single acceptors were 0.53 eV from measured ones on average, or 122% of their mean depth, and mostly too deep. We count that as a miss. It gave no value for 4 more, which may be the harder ones. For impurities of all sorts it missed our pass mark in Ge, since it lacked over a fifth of the levels and it often mistook the change from one guest to another: 30 levels were 23% of the gap off on average, and mostly too high. The tests of the method as it's run here weren't blind: the calculation, and our rules for which values count, were refined after results on those cases had been seen, though nothing was fitted to them."}, "values": {"host_band_gap_eV": 0.6, "stable_charges": [1, 0, -1], "transition_levels": [{"charges": "+1/0", "above_valence_band_eV": 0.35, "below_conduction_band_eV": 0.26}, {"charges": "0/-1", "above_valence_band_eV": 0.38, "below_conduction_band_eV": 0.22}], "capture_of_a_carrier": {"check_of_the_relaxation_energy": {"method": "r²SCAN+rVV10 in VASP, on its own structures, corrected for each cell's size", "in_the_first_supercell_at_one_k_point_eV": 0.09, "in_100_atoms_with_four_k_points_eV": 0.09}, "charge_before": -1, "captures": "hole", "zero_phonon_line_eV": 0.38, "relaxation_energy_eV": 0.08, "mean_phonon_energy_meV": null, "huang_rhys_factor": null, "classical_barrier_to_nonradiative_capture_eV": null, "emission_peak_if_radiative_eV": 0.3, "emission_width_at_300_K_eV": 0.16}}}}, "formation_energy_from_the_elements_in_mid_gap": {"about": "The guest comes from its element at 0 K, and any atom that it replaces returns to its own, so no compound limits their chemical potentials. The Fermi level is in the middle of HSE06's gap, and each method has its own lowest charge there. The elements have r²SCAN's structures and magnetic orders in each method, but for weak moments and moves worth under 0.05 eV, and any change that r²SCAN found in a larger supercell is added in each. Unless it's noted otherwise, the r²SCAN and rev-vdW-DF2 values are VASP's, shifted by our DFT code's difference from it on single points in r²SCAN. The HSE06 value comes from the same code and supercells as its levels, with no dispersion forces. The rev-vdW-DF2 value comes from single points in VASP on r²SCAN's structures and spins, at each charge within 0.5 eV of the lowest in r²SCAN. HSE06's and rev-vdW-DF2's formation energies haven't been checked against measurements.", "r²SCAN+rVV10": {"program": "VASP, shifted towards our DFT code", "charge": 1, "energy_eV": -0.3}, "HSE06": {"program": "our DFT code", "charge": 1, "energy_eV": -0.26, "by_charge_with_fermi_level_at_valence_band_top_eV": {"+1": -0.63, "0": -0.2, "−1": 0.27}}, "rev-vdW-DF2": {"program": "VASP, shifted towards our DFT code", "charge": 1, "energy_eV": -0.16}, "agreement": {"on_the_sign": "they agree", "spread_eV": 0.14, "spread_as_percent_of_the_mean_size": 58}}, "explaining_quantities": {"about": "These are for the first supercell, and the charges that came out stable, except those whose energy is only an estimate. Each functional relaxes from the last one's structure, and stops once it's predicted to gain under 8 meV more (16 in r²SCAN, after its first step), so distances may be a few hundredths of an Å off its own minimum, or still the last one's. One k-point can split bonds that should be equal, by as much as 6% for a soft centre in a narrow gap, and so a splitting of that size doesn't show a real distortion. A guest's move off its site may be false too. Orbitals are Kohn–Sham ones at the supercell's one k-point, which misses the band edges, and count from that functional's own valence-band top with no correction for the cell's charge, so they aren't transition levels. The nearest atoms needn't all be bonded.", "host_band_edges_on_r²SCAN+rVV10's_structure_with_the_mean_potentials_aligned": {"r²SCAN+rVV10": {"valence_band_top_eV": 0.0, "conduction_band_bottom_eV": 0.52}, "HSE06": {"valence_band_top_eV": -0.15, "conduction_band_bottom_eV": 0.61}}, "host_static_permittivity_in_r²SCAN_principal_values": [21.2, 119.8, 139.8], "r²SCAN+rVV10": {"moments_and_shares": "within VASP's atomic spheres", "nearest_atoms_of_the_replaced_atom_Å": {"Te": [2.73, 2.83, 2.83, 3.0]}, "by_charge": {"+1": {"nearest_atoms_Å": {"Te": [2.96, 2.96, 3.11]}, "guest_off_its_site_Å": 0.12, "largest_move_of_a_host_atom_Å": 0.26, "the_cell's_moment_μB": 0, "highest_filled_orbital": {"eV": -0.12, "percent_on_the_guest": 0}, "lowest_empty_orbital": {"eV": 0.37, "percent_on_the_guest": 15}}, "0": {"nearest_atoms_Å": {"Te": [2.95, 2.95, 3.0, 3.0, 3.08]}, "guest_off_its_site_Å": 0.01, "largest_move_of_a_host_atom_Å": 0.19, "the_cell's_moment_μB": 1, "moment_on_the_guest_μB": 0.09, "highest_filled_orbital": {"eV": 0.22, "percent_on_the_guest": 14}, "lowest_empty_orbital": {"eV": 0.37, "percent_on_the_guest": 15}}, "-1": {"nearest_atoms_Å": {"Te": [3.03, 3.03, 3.08]}, "guest_off_its_site_Å": 0.09, "largest_move_of_a_host_atom_Å": 0.22, "the_cell's_moment_μB": 0, "highest_filled_orbital": {"eV": 0.23, "percent_on_the_guest": 15}, "lowest_empty_orbital": {"eV": 0.68, "percent_on_the_guest": 4}}}}, "HSE06": {"moments_and_shares": "Hirshfeld's and Voronoi's, in our DFT code", "nearest_atoms_of_the_replaced_atom_Å": {"Te": [2.7, 2.82, 2.82, 2.91, 2.99]}, "by_charge": {"+1": {"nearest_atoms_Å": {"Te": [2.96, 2.96, 3.06]}, "guest_off_its_site_Å": 0.13, "largest_move_of_a_host_atom_Å": 0.28, "the_cell's_moment_μB": 0, "highest_filled_orbital": {"eV": -0.15, "percent_on_the_guest": 1}, "lowest_empty_orbital": {"eV": 0.64, "percent_on_the_guest": 10}}, "0": {"nearest_atoms_Å": {"Te": [2.95, 2.95, 3.0, 3.0, 3.06]}, "guest_off_its_site_Å": 0.02, "largest_move_of_a_host_atom_Å": 0.22, "the_cell's_moment_μB": 1, "moment_on_the_guest_μB": 0.11, "highest_filled_orbital": {"eV": 0.25, "percent_on_the_guest": 10}, "lowest_empty_orbital": {"eV": 0.61, "percent_on_the_guest": 10}}, "-1": {"nearest_atoms_Å": {"Te": [2.99, 2.99, 3.04, 3.04, 3.06]}, "guest_off_its_site_Å": 0.11, "largest_move_of_a_host_atom_Å": 0.23, "the_cell's_moment_μB": 0, "highest_filled_orbital": {"eV": 0.25, "percent_on_the_guest": 10}, "lowest_empty_orbital": {"eV": 0.94, "percent_on_the_guest": 2}}}}, "DD-RSH-CAM": {"moments_and_shares": "Hirshfeld's and Voronoi's, in our DFT code", "nearest_atoms_of_the_replaced_atom_Å": {"Te": [2.72, 2.82, 2.82, 2.99]}, "by_charge": {"+1": {"nearest_atoms_Å": {"Te": [2.95, 2.95, 3.07]}, "guest_off_its_site_Å": 0.13, "largest_move_of_a_host_atom_Å": 0.27, "the_cell's_moment_μB": 0, "highest_filled_orbital": {"eV": -0.14, "percent_on_the_guest": 1}, "lowest_empty_orbital": {"eV": 0.49, "percent_on_the_guest": 10}}, "0": {"nearest_atoms_Å": {"Te": [3.01, 3.02, 3.07]}, "guest_off_its_site_Å": 0.01, "largest_move_of_a_host_atom_Å": 0.22, "the_cell's_moment_μB": 1, "moment_on_the_guest_μB": 0.1, "highest_filled_orbital": {"eV": 0.22, "percent_on_the_guest": 9}, "lowest_empty_orbital": {"eV": 0.46, "percent_on_the_guest": 9}}, "-1": {"nearest_atoms_Å": {"Te": [2.99, 2.99, 3.04, 3.04, 3.07]}, "guest_off_its_site_Å": 0.1, "largest_move_of_a_host_atom_Å": 0.22, "the_cell's_moment_μB": 0, "highest_filled_orbital": {"eV": 0.22, "percent_on_the_guest": 9}, "lowest_empty_orbital": {"eV": 0.82, "percent_on_the_guest": 2}}}}}, "structure": {"host": {"relaxed_in": "r²SCAN+rVV10", "relaxed_by": "our DFT code", "cell": {"a": 14.613, "b": 4.022, "c": 9.989, "beta": 94.73}, "sites": [["As", "4i", 0.1175, 0, 0.4386], ["As", "4i", 0.2951, 0, 0.8586], ["Te", "4i", 0.1283, 0, 0.9679], ["Te", "4i", 0.2785, 0, 0.3361], ["Te", "4i", 0.4653, 0, 0.7121]], "starting_structure": "a measured one from the Crystallography Open Database"}, "defect_in_r²SCAN+rVV10": {"supercell_vectors_Å": [[-0.856, 0.0, 9.952], [7.307, -10.054, 0.024], [7.307, 10.054, 0.024]], "the_16_nearest_atoms_from_the_guest_by_charge_Å": {"+1": [["Te", -2.62, 0.0, 1.19], ["Te", 1.09, -2.04, 1.8], ["Te", 1.08, 2.04, 1.8], ["Te", -0.7, 2.06, -2.0], ["Te", -0.7, -2.06, -2.0], ["Te", 2.73, 0.0, -1.48], ["As", -1.48, 2.06, 2.84], ["As", -1.48, -2.06, 2.84], ["As", 1.78, -2.08, -2.92], ["As", 1.79, 2.08, -2.91], ["As", 0.16, -4.11, 0.04], ["As", 0.16, 4.11, 0.04], ["Te", -2.39, 4.06, 1.04], ["Te", -2.39, -4.06, 1.04], ["Te", -0.7, 0.0, 4.78], ["As", -2.31, 0.0, -4.35]], "0": [["Te", -2.67, 0.0, 1.18], ["Te", 0.99, 2.08, 1.84], ["Te", 0.99, -2.08, 1.84], ["Te", -0.81, -2.08, -2.0], ["Te", -0.8, 2.08, -2.0], ["Te", 2.7, 0.0, -1.48], ["As", -1.58, 2.02, 2.83], ["As", -1.58, -2.02, 2.84], ["As", 1.68, -2.11, -2.85], ["As", 1.68, 2.12, -2.84], ["As", 0.01, 4.09, 0.05], ["As", 0.0, -4.09, 0.04], ["Te", -2.54, -4.01, 1.05], ["Te", -2.54, 4.01, 1.05], ["Te", -0.79, 0.0, 4.8], ["As", -2.4, 0.0, -4.32]], "-1": [["Te", 0.94, -2.09, 1.89], ["Te", 0.94, 2.09, 1.89], ["Te", -2.72, 0.0, 1.22], ["Te", -0.87, 2.1, -1.99], ["Te", -0.88, -2.1, -1.99], ["Te", 2.71, 0.0, -1.46], ["As", -1.63, 1.99, 2.86], ["As", 1.61, -2.13, -2.77], ["As", -1.63, -2.0, 2.86], ["As", 1.62, 2.13, -2.77], ["As", -0.07, 4.06, 0.09], ["As", -0.07, -4.07, 0.08], ["Te", -2.61, 3.99, 1.1], ["Te", -2.61, -3.99, 1.1], ["Te", -0.84, 0.0, 4.85], ["As", -2.45, 0.0, -4.27]]}}}, "notes": {"on all the methods": ["Charges from +1 to −1 were calculated, in a supercell of 50 atoms whose images lie 10.0 Å apart. There, at one mean-value k-point, away from Γ, VASP relaxed 54 defect structures with PBEsol, and then, with r²SCAN+rVV10, the best at each charge that the defect held. A relaxation stops, often at its first step in the second functional, once it is predicted to gain under 4 meV more in the first or 8 meV in the second (16 after its first step), and that gain is counted. One that runs out of steps may have up to 50 meV left. The size correction (after Kumagai and Oba) uses a static permittivity of 21 to 140 by axis. Of the structures in PBEsol, 20 began from random distortions on the reported site, at charges of +1, 0 and −1, and one of these came to no usable end. Where PBEsol left other forms near the best there, the lowest few were relaxed in r²SCAN+rVV10 too. That stage found no clearly lower state that is counted. Since the first supercell's size can decide between close structures, one more of them, at a charge of +1, was relaxed in r²SCAN+rVV10 in a larger one too. No clearly lower state came of that. Each of two sites of As had its own search through the charges. The numbers here are for the site As2, on which the defect costs least in r²SCAN+rVV10, to within 0.05 eV, at a charge of +1.", "The levels on the other site are only for information, and are from r²SCAN+rVV10's energies in the first supercell, counted from HSE06's valence-band top. On As1 it costs 0.09 eV less in mid-gap, and has (+1/−1) at 0.17 eV.", "Only the nearest neighbours are listed, so longer bonds may be left out.", "An element's sites are numbered in the order in which the structure lists them.", "Every value leaves out spin–orbit coupling, which in r²SCAN+rVV10 narrows the host's gap by 0.14 eV (26%).", "The host was relaxed with its symmetry kept. On a coarser k-mesh that both codes took, VASP's gap with the supercell's PAW files differs from our DFT code's in HSE06 by −0.042 eV (−5.5%), and in DD-RSH-CAM by −0.019 eV (−3.1%). The conduction-band bottom is set by our DFT code's gap, so depths below it from VASP's cells would change by as much against VASP's own.", "DD-RSH-CAM's share of exact exchange comes from the electronic permittivity in r²SCAN, and wasn't made self-consistent. Fitted to the screening in the random-phase approximation on r²SCAN's bands, its inverse range is 1.20 Å⁻¹.", "The search can still miss a lower structure. In 91 settled defects of a random sample, twelve further random starting structures at each charge that they held lowered the least energy at some Fermi level by over 0.1 eV in 11, in r²SCAN's first supercell. The median of those falls was 0.4 eV (17% of the gap), and the largest 1.9 eV. Counting unstable charges too, 27 of 424 states fell by over 0.1 eV. This record's values include no such further random structures.", "To scale any error here, 0.1 eV is 13% of this crystal's gap in HSE06. The tests and other runs of ours that the methods' notes cite mostly used earlier builds of the programs."], "on r²SCAN+rVV10": ["Aligned by the mean electrostatic potential, HSE06's valence-band top lies 0.15 eV below r²SCAN+rVV10's, and its conduction-band bottom 0.09 eV above r²SCAN+rVV10's, whose gap is 0.52 eV with the supercell's settings. Unless it is said below, a deep level stays put while those edges move, so its depth changes by that edge's shift.", "With r²SCAN+rVV10, VASP also relaxed the states that are stable or nearly so in a larger supercell, of 100 atoms whose images lie 14.6 Å apart, and corrected them likewise. That changed their energies by +0.08 eV at +1, +0.06 eV at 0 and +0.09 eV at −1. In that cell they and the perfect crystal were last relaxed with four k-points in place of one, which by itself changed their energies by up to 0.04 eV. The results include those changes, while the structures and the relaxation that follows a capture are the first cell's. Any other charge takes the change of the nearest one that was repeated. Counting from the valence-band top, the first cell alone gave (+1/0) at 0.44 eV; (0/−1) at 0.47 eV.", "At a charge of −1 the defect can capture a hole from the valence-band top, which frees 0.49 eV. The atoms then move, by 2.1 amu^½ Å in mass-weighted distance, and give 0.09 eV to phonons, so the emission peaks at 0.40 eV. Of that relaxation, 0.03 eV is the correction for the cell's size, mostly for the ions' polarisation beyond it. The motion and its forces are only those within the cell. They relax too little within the cell for the phonons' energy to be told from noise, but by a classical estimate the band is 0.16 eV wide at half its height at 300 K. As it came, that energy is 14 meV, for a Huang–Rhys factor of 6.3, which is only for information. The two states' parabolas cross 0.46 eV up, which is the classical barrier to capture without light. Any error in HSE06's gap passes into these energies. With so little relaxation the barrier can't be told from noise either. In our tests of an earlier version of this method in GaN, emission peaks were 0.15 to 0.9 eV too low, or 4 to 26% of its gap.", "With the Fermi level less than 0.11 eV above the valence-band top its energy is below zero, so it would form until it had pushed the Fermi level back.", "The charge 0 is stable by only 0.03 eV, which is within this method's error, so it may not be stable at all.", "The chemical potentials rest on energies at 0 K in r²SCAN+rVV10, by our DFT code, of the elements, the host and any competing phases, each relaxed within its symmetry and searched for lower magnetic states in small cells. Those phases were picked from lists of known and predicted crystals by earlier calculations and learned potentials' estimates, so one may have been missed. Unmeasured cells that seem to be only the host with a little of the guest weren't counted.", "The potentials depend on a compound of which our lists have no measured structure. If it isn't really so stable, the defect would usually cost less."], "on HSE06": ["Our DFT code then relaxed the perfect cell and three of the defect's structures in HSE06, on the same lattice but without dispersion forces. The perfect cell's atoms moved by up to 0.03 Å, which gained 0.08 eV, and the defect's structures were given the same moves beforehand. The valence-band top and the gap of 0.73 eV are HSE06's by our DFT code for the crystal's own cell, whose atoms were relaxed likewise, but on a k-mesh and with its symmetry kept. That narrowed the gap by 0.03 eV.", "At each structure's end our DFT code searched for a lower electronic state, with the net spin free. The atoms were held in that search, so it can miss a state that is lower only once they have moved. For the states that count it found none more than 0.03 eV lower.", "With r²SCAN+rVV10, VASP also relaxed the states that are stable or nearly so in a larger supercell, of 100 atoms whose images lie 14.6 Å apart, and corrected them likewise. That changed their energies by +0.08 eV at +1, +0.06 eV at 0 and +0.09 eV at −1. In that cell they and the perfect crystal were last relaxed with four k-points in place of one, which by itself changed their energies by up to 0.04 eV. HSE06 wasn't run in that cell, and its energies at those charges are given the same changes. Any other charge takes the change of the nearest one that was repeated.", "As the Fermi level rises through the gap, the defect's charge goes from +1 to 0, then −1. (+1/0) lies 0.43 eV above the valence-band top and 0.30 eV below the conduction-band bottom. (0/−1) lies 0.47 eV above the valence-band top and 0.26 eV below the conduction-band bottom.", "Counting from the valence-band top, the study from r²SCAN+rVV10's energies, in HSE06's gap of 0.76 eV on r²SCAN's structure, has (+1/0) at 0.43 eV; (0/−1) at 0.49 eV.", "The defect's own relaxation in HSE06 gained 0.02 eV at +1, 0.02 eV at 0 and 0.03 eV at −1.", "At a charge of −1 the defect can capture a hole from the valence-band top, which frees 0.47 eV. The atoms then move, by 2.6 amu^½ Å in mass-weighted distance, and give 0.11 eV to phonons, so the emission peaks at 0.36 eV. Of that relaxation, 0.03 eV is the correction for the cell's size, mostly for the ions' polarisation beyond it. The motion and its forces are only those within the cell. They relax too little within the cell for the phonons' energy to be told from noise, but by a classical estimate the band is 0.18 eV wide at half its height at 300 K. As it came, that energy is 14 meV, for a Huang–Rhys factor of 7.4, which is only for information. The two states' parabolas cross 0.31 eV up, which is the classical barrier to capture without light. Any error in HSE06's gap passes into these energies. With so little relaxation the barrier can't be told from noise either. This hybrid's light, as it's calculated here, wasn't checked against measurement.", "The charge 0 is stable by only 0.02 eV, which is within this method's error, so it may not be stable at all."], "on DD-RSH-CAM": ["Our DFT code then relaxed the perfect cell and three of the defect's structures in DD-RSH-CAM, on the same lattice but without dispersion forces. The perfect cell's atoms moved by up to 0.02 Å, which gained 0.01 eV, and the defect's structures were given the same moves beforehand. The valence-band top and the gap of 0.60 eV are DD-RSH-CAM's by our DFT code for the crystal's own cell, whose atoms were relaxed likewise, but on a k-mesh and with its symmetry kept. That hardly changed the gap. DD-RSH-CAM's share of exact exchange falls from 100% at short range to 3% at long range, which is the inverse of the crystal's electronic permittivity, and is half way between at 0.4 Å.", "At each structure's end our DFT code searched for a lower electronic state, with the net spin free. The atoms were held in that search, so it can miss a state that is lower only once they have moved. For the states that count it found none more than 0.03 eV lower.", "With r²SCAN+rVV10, VASP also relaxed the states that are stable or nearly so in a larger supercell, of 100 atoms whose images lie 14.6 Å apart, and corrected them likewise. That changed their energies by +0.08 eV at +1, +0.06 eV at 0 and +0.09 eV at −1. In that cell they and the perfect crystal were last relaxed with four k-points in place of one, which by itself changed their energies by up to 0.04 eV. DD-RSH-CAM wasn't run in that cell, and its energies at those charges are given the same changes. Any other charge takes the change of the nearest one that was repeated.", "As the Fermi level rises through the gap, the defect's charge goes from +1 to 0, then −1. (+1/0) lies 0.35 eV above the valence-band top and 0.26 eV below the conduction-band bottom. (0/−1) lies 0.38 eV above the valence-band top and 0.22 eV below the conduction-band bottom.", "Counting from the valence-band top, the study from r²SCAN+rVV10's energies, in HSE06's gap of 0.8 eV, has (+1/0) at 0.43 eV; (0/−1) at 0.49 eV. That puts (+1/0) 0.33 eV and (0/−1) 0.27 eV below HSE06's conduction-band bottom.", "The defect's own relaxation in DD-RSH-CAM gained 0.01 eV at +1, 0.01 eV at 0 and 0.02 eV at −1.", "At a charge of −1 the defect can capture a hole from the valence-band top, which frees 0.38 eV. The atoms then move, by 2.4 amu^½ Å in mass-weighted distance, and give 0.08 eV to phonons, so the emission peaks at 0.30 eV. Of that relaxation, 0.03 eV is the correction for the cell's size, mostly for the ions' polarisation beyond it. The motion and its forces are only those within the cell. They relax too little within the cell for the phonons' energy to be told from noise, but by a classical estimate the band is 0.16 eV wide at half its height at 300 K. As it came, that energy is 14 meV, for a Huang–Rhys factor of 5.8, which is only for information. The two states' parabolas cross 0.27 eV up, which is the classical barrier to capture without light. Any error in DD-RSH-CAM's gap passes into these energies. With so little relaxation the barrier can't be told from noise either. This hybrid's light, as it's calculated here, wasn't checked against measurement.", "The charge 0 is stable by only 0.02 eV, which is within this method's error, so it may not be stable at all."]}, "run_times": ["HSE06 single point, with a search for lower states, in our DFT code, 2 runs (50 atoms): 183 to 220 s each on 8 vCPUs (AMD EPYC).", "HSE06 relaxation, with a search for lower states, in our DFT code, 4 runs (50 atoms): 180 to 1,238 s each on 8 vCPUs (AMD EPYC, Intel Xeon).", "HSE06 band edges of the host in our DFT code (10 atoms): 23 s on 16 vCPUs (AMD EPYC).", "HSE06 relaxation of the host's own cell in our DFT code (10 atoms): 131 s on 8 vCPUs (Intel Xeon).", "HSE06 band edges of the host in our DFT code (10 atoms): 117 s on 8 vCPUs (Intel Xeon).", "DD-RSH-CAM single point, with a search for lower states, in our DFT code, 2 runs (50 atoms): 211 to 328 s each on 8 vCPUs (AMD EPYC).", "DD-RSH-CAM relaxation, with a search for lower states, in our DFT code, 4 runs (50 atoms): 169 to 993 s each on 8 vCPUs (AMD EPYC, Intel Xeon).", "DD-RSH-CAM band edges of the host in our DFT code (10 atoms): 25 s on 16 vCPUs (AMD EPYC).", "DD-RSH-CAM relaxation of the host's own cell in our DFT code (10 atoms): 118 s on 8 vCPUs (Intel Xeon).", "DD-RSH-CAM band edges of the host in our DFT code (10 atoms): 53 s on 8 vCPUs (AMD EPYC).", "HSE06 single point of a reference in our DFT code, 2 runs (2 atoms): 12 to 28 s each on 8 vCPUs (AMD EPYC).", "r²SCAN+rVV10 single point, with a search for lower states, in our DFT code, 4 runs (50 atoms): 56 to 258 s each on 8 vCPUs (AMD EPYC, Intel Xeon).", "r²SCAN+rVV10 single point of a reference in our DFT code, 2 runs (2 atoms): 8 s each on 8 vCPUs (AMD EPYC, Intel Xeon).", "G₀W₀ of the host in our DFT code (10 atoms): 92 s on 16 vCPUs (Intel Xeon).", "G₀W₀ of a doped supercell in our DFT code, 2 runs (50 atoms): 89 to 145 s each on 16 vCPUs (AMD EPYC)."]}